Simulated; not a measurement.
{"formula": "BiVO(PO4)", "space_group": "P-1", "property": "magnetic ground state among collinear orders", "method": {"name": "r²SCAN+U (U = 1 eV on V)", "program": "dft", "known_error": "On oxides and halides with a U in our tests, it told rightly whether a magnet has a net moment or is an antiferromagnet in 158 of 184, missed measured ordered moments by 0.3 μB on average, and gave an order to 10 of 11 that really have none. Its competing phases and elements may have used any of our builds. Put on one zero, their energies agreed within 0.13 meV per atom in nine of ten, but about one magnetic run in fifty ended in another state."}, "notes": ["The moments are spins alone, and a site's is that within a sphere whose radius is about 0.4 of its atom's shortest bond.", "The values with spin–orbit coupling rest on a further run, with no atom moved and the spins started along c. All the others leave it out.", "In our tests on oxides, the gap in r²SCAN with a U missed measured ones by 0.5 eV on average, and was about as often too wide as too narrow.", "With spin–orbit coupling a gap in r²SCAN+U is usually too narrow, so it needn't be nearer the real one than the gap without."], "caution": "Some of these results are doubtful; see the notes after them.", "values": {"magnetic_order": "antiferromagnetic", "kind_of_order_is_decided_in_this_method": true, "net_moment_μB_per_formula_unit": 0.0, "site_moments_μB": {"V": [2.25, -2.25]}, "with_spin_orbit": {"sizes_of_spin_moments_μB": {"V": 2.24}}, "without_it_on_the_same_k_points": {"sizes_of_spin_moments_μB": {"V": 2.25}}, "list_of_orders": [{"order": "the ground state's order (spins opposed in all of the V–V pairs at 3.27 Å, all at 4.72 Å, all at 4.86 Å and all at 4.94 Å)", "energy_meV_per_magnetic_atom": -4.6}, {"order": "spins opposed in all of the V–V pairs at 3.27 Å, none at 4.72 Å, all at 4.86 Å and none at 4.94 Å", "energy_meV_per_magnetic_atom": -4.4}, {"order": "spins opposed in all of the V–V pairs at 3.27 Å, all at 4.72 Å, none at 4.86 Å and none at 4.94 Å", "energy_meV_per_magnetic_atom": -4.3}, {"order": "spins opposed in all of the V–V pairs at 3.27 Å, none at 4.72 Å, none at 4.86 Å and none at 4.94 Å", "energy_meV_per_magnetic_atom": -4.2}, {"order": "parallel spins", "energy_meV_per_magnetic_atom": 0}]}, "structure": {"cell": {"a": 5.34, "b": 6.65, "c": 6.715, "alpha": 110.56, "beta": 106.6, "gamma": 98.07}, "sites": [["Bi", "2i", 0.1093, 0.2748, 0.0474], ["V", "2i", 0.3279, 0.863, 0.7292], ["P", "2i", 0.3383, 0.3198, 0.6181], ["O", "2i", 0.1058, 0.2754, 0.3952], ["O", "2i", 0.2384, 0.168, 0.7249], ["O", "2i", 0.262, 0.9973, 0.0456], ["O", "2i", 0.4022, 0.7215, 0.4199], ["O", "2i", 0.4004, 0.5683, 0.7859]], "relaxed_in": "r²SCAN+U (U = 1 eV on V)", "starting_structure": "a calculated one from the Open Quantum Materials Database"}, "ground_state": {"method": "r²SCAN+U", "program": "dft", "energy_above_hull_meV_per_atom": 67}, "notes_on_the_results": {"notes": ["By their coarse meshes of k-points, the list's energies can be several meV off.", "Spins are opposed in all of the V–V pairs at 3.24 Å. The spins form alternating (001) layers, 2.7 to 3.2 Å apart.", "This is the lowest state found from 17 collinear starts. The list's distances and energies, per V, are from rougher runs with fewer k-points, on the structure relaxed from parallel spins. With the two compared states relaxed and with the full k-points, this state lies 5.7 meV per V below parallel spins. The list leaves out further states, from −4.1 up."]}}